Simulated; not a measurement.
{"formula": "K2Na2ThO4", "space_group": "C2/m", "property": "spin–orbit splittings at the band edges", "method": {"name": "r²SCAN with spin–orbit coupling", "program": "dft", "known_error": "In our tests on 11 semiconductors with no atom heavier than tellurium, r²SCAN's split-off energies were typically 5% under the measured ones (in Carrier and Wei, arXiv:cond-mat/0403409), while its gaps are usually too narrow, and its spin splittings have had only one test against measurement (Sakano et al., arXiv:1205.3005)."}, "notes": ["The bands, and so the gap, were made self-consistent with spin–orbit coupling, with no atom moved.", "The crystal has an inversion, which with time reversal keeps every level twofold, so no band's spins are split.", "Coordinates of k are in the reciprocal axes of the conventional cell.", "The remaining notes are on the crystal's structure and ground state.", "The gap in r²SCAN is typically 20 to 30% too narrow, by our tests.", "With spin–orbit coupling a gap in r²SCAN is usually too narrow, so it needn't be nearer the real one than the gap without."], "structure": {"cell": {"a": 12.641, "b": 3.724, "c": 8.879, "beta": 126.84}, "sites": [["K", "4i", 0.1811, 0, 0.7892], ["Na", "4i", 0.3509, 0, 0.6128], ["Th", "2a", 0, 0, 0], ["O", "4i", 0.2016, 0, 0.2881], ["O", "4i", 0.4376, 0, 0.1013]], "relaxed_in": "r²SCAN", "starting_structure": "a calculated one from the Alexandria database"}, "values": {"r²SCAN_gap_without_the_coupling_eV": 2.43, "r²SCAN_gap_with_the_coupling_eV": 2.32, "valence_top_at": "zone-boundary point k = (1, 0, −0.5)", "conduction_bottom_at": "Γ", "valence_spin_splitting_meV": 0, "valence_spin_splitting_coefficient_α_eV_Å": 0, "conduction_spin_splitting_meV": 0, "conduction_spin_splitting_coefficient_α_eV_Å": 0}, "ground_state": {"method": "r²SCAN", "program": "dft", "energy_above_hull_meV_per_atom": 11, "magnetic_order": "none"}, "notes_on_the_results": {"notes": ["Without the coupling, neither edge is a threefold level that lies clear of the other bands, so no split-off energy is given."]}, "run_times": {"this_property": ["r²SCAN+SOC single point with band energies (9 atoms, 60 k-points, with a search for the band edges over many further k-points): 8 s on 16 vCPUs (AMD EPYC)."]}}